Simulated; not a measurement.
{"formula": "YZn9Al2", "space_group": "I4_1/amd", "property": "Bader charges", "method": {"name": "r²SCAN, with Bader's analysis of the density", "program": "our DFT code", "known_error": "In our tests on over 100 crystals, our DFT code's and VASP's mean charges of an element differed by 0.01 e in the median, and by about 0.3 e at most, in perchlorates, where our DFT code's match a calculation with all the electrons."}, "notes": ["Sites are numbered by element in the order of the structure's list, and are given only where an element's atoms differ by 0.05 e or more.", "A Bader charge is not an oxidation state: in a salt it's usually smaller, and in an alloy it also counts how the atoms share the space.", "Our own script averages the atoms' charges, and gives any maximum of the density on a bond between two like atoms of a non-metal or metalloid to those atoms.", "Electrons between the atoms, as in an electride, count as an atom's unless the density has a maximum there."], "values": {"mean_charges_e": {"Y": 1.67, "Zn": -0.4, "Al": 0.95}, "charges_of_unlike_sites_e": {"Zn1": -0.2, "Zn2": -0.42}, "mean_basin_volumes_Å3": {"Y": 17.1, "Zn": 16.6, "Al": 11.2}}, "structure": {"origin_choice": 2, "cell": {"a": 10.429, "c": 6.931}, "sites": [["Y", "4a", 0, 0.75, 0.125], ["Zn", "4b", 0, 0.25, 0.375], ["Zn", "32i", 0.1213, 0.0435, 0.1738], ["Al", "8d", 0, 0, 0.5]], "relaxed_in": "r²SCAN", "starting_structure": "a calculated one from the Alexandria database"}, "ground_state": {"method": "r²SCAN", "program": "our DFT code", "energy_above_hull_meV_per_atom": 50, "magnetic_order": "none"}, "run_times": {"this_property": ["Our DFT code, r²SCAN single point with Bader charges (24 atoms, 256 k-points): 14 s on 16 vCPUs (AMD EPYC)."]}}